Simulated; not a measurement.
{"material": "amorphous Al₂Si₂O₇ on InP", "family": "amorphous insulators on silicon, germanium and other cubic channels", "design": {"channel": "InP", "host": "Si", "guest": "Al", "share": 0.5, "nitrogen": 0}, "what": "one periodic stack of amorphous Al₂Si₂O₇ and InP(001), with two interfaces", "formula": "Al30In48O117P40Si30", "method": "A stack is periodic, with two abrupt interfaces on InP(001), and has no native oxide, interlayer, hydrogen or fixed charge. Both of the channel's faces end in In. The insulator has just enough extra anions to take the electrons of the faces' cut bonds. The insulator was melted and quenched between the faces by the learned potential PET-MAD, with every mass set to 25 u, under restraints that keep the channel whole, its back bonds free of anions, the anions apart and the film unpolarised. Then r²SCAN relaxed it for up to about eight steps at one k-point, with the channel's inner planes held, and lined up the two sides by the potentials at their atoms. The insulator's edges are medians over 6 cells of the glass alone, which PET-MAD quenched and r²SCAN relaxed. They are from PBE0 with 1/ε∞ of exact exchange, in one snapshot of PET-MAD's zero-point and 300 K vibrations. The channel's edges are HSE06's at r²SCAN's lattice, with the valence edge raised as spin–orbit coupling raises r²SCAN's. The code is our DFT code, but for the channel's lattice and spin–orbit shift and the glass's ε∞, which are VASP's.", "check_against_measurements": {"summary": "This method failed its check, against internal photoemission from one group on 12 channels and photoemission from seven groups on silicon. Between channels, a change in the insulator's conduction edge over the channel's valence edge was 0.68 eV off (root mean square), where 0.5 was allowed and predicting no change gives 0.70. A change of insulator was 0.69 eV off for electrons, against 0.64, and 0.87 for holes, against 0.92. Without silica, both were about twice as far off as predicting no change. Against internal photoemission, the conduction edges of insulators other than silica lay 0.5 eV too low on silicon, on average, and 0.5 eV too high on germanium. Barriers for holes were 0.7 eV too high on average, and Al₂O₃'s and HfO₂'s on silicon 0.9 to 2.3 eV too high. Nine of the alloy channels weren't compared, SiGe among them. The channel's gap, which the barrier for electrons subtracts, is unchecked, as are the density, the permittivity and the bonds.", "properties": {}}, "caveats": ["The potential feels no long-range field, and it sets where the ions near the interface end up, and so the interface's dipole. Melting eight pairs again in r²SCAN moved their mean barriers by up to 0.7 eV, and the standard errors leave that out.", "A stack has a gap if r²SCAN gives it over 0.3 eV at its one k-point. The others are averaged in, and the mean is unsound if they are the majority.", "By our own rule, a cell is partly crystallised if its cations' strongest Bragg peak is over half a perfect crystal's. Glassy ones have 0.15 to 0.4 of it, and some lie between.", "The hybrid's gaps of these glasses can miss those of real films by about 2 eV either way. Silica's is 9.9 eV against a measured 8.9 (Afanas'ev and Stesmans, 2000)."], "against_photoemission": "This very pair wasn't compared. In the check's Al₂O₃ on InP, the insulator's conduction edge over the channel's valence edge is within 0.1 eV of one group's measured value, and the barrier for holes is 1.08 eV above what follows from that group's gap of the insulator. This design may miss by another amount.", "this_stack": {"electron_barrier_ev": 3.681, "hole_barrier_ev": 3.544, "r2scan_gap_at_one_k_point_ev": 1.574}, "mean_of_all_stacks": {"electron_barrier_ev": 4.414, "hole_barrier_ev": 2.811, "percent_with_a_gap": 100.0}, "partly_crystallised": false, "strongest_bragg_peak_of_the_cations": 0.152, "mean_atom_of_the_channel_faces": {"bonds_to_insulator_anions": 2.312, "bonds_to_insulator_cations": 0.5, "bonds_along_the_face": 0.0, "share_with_under_four_bonds": 0.0}, "largest_force_left_ev_angstrom": 0.41, "quench_ps": 13.8, "structure_from_learned_potential": {"lattice_angstrom": [[11.81, 0.0, 0.0], [0.0, 11.81, 0.0], [0.0, 0.0, 33.701]], "sites_fractional": [["In", 0.0004, 0.021, 0.4359], ["In", 0.2386, 0.2485, 0.4436], ["In", 0.0367, 0.5411, 0.4485], ["In", 0.266, 0.7617, 0.4407], ["In", 0.5128, 0.0456, 0.4442], ["In", 0.766, 0.2628, 0.4266], ["In", 0.524, 0.5114, 0.4305], ["In", 0.7473, 0.7667, 0.4333], ["P", 0.1232, 0.3861, 0.3992], ["P", 0.3698, 0.1349, 0.3966], ["P", 0.137, 0.8848, 0.3964], ["P", 0.3728, 0.6246, 0.393], ["P", 0.6355, 0.3849, 0.3874], ["P", 0.8862, 0.133, 0.3874], ["P", 0.6122, 0.8944, 0.3968], ["P", 0.8833, 0.6285, 0.3991], ["In", 0.0125, 0.2648, 0.3494], ["In", 0.2552, 0.0044, 0.3507], ["In", 0.0063, 0.7572, 0.3536], ["In", 0.2489, 0.498, 0.3509], ["In", 0.4988, 0.2506, 0.3503], ["In", 0.7496, 0.0008, 0.3507], ["In", 0.4992, 0.7544, 0.3515], ["In", 0.7658, 0.5141, 0.3491], ["P", 0.125, 0.125, 0.3066], ["P", 0.375, 0.375, 0.3066], ["P", 0.125, 0.625, 0.3066], ["P", 0.375, 0.875, 0.3066], ["P", 0.625, 0.125, 0.3066], ["P", 0.875, 0.375, 0.3066], ["P", 0.625, 0.625, 0.3066], ["P", 0.875, 0.875, 0.3066], ["In", 0.0, 0.0, 0.2628], ["In", 0.25, 0.25, 0.2628], ["In", 0.0, 0.5, 0.2628], ["In", 0.25, 0.75, 0.2628], ["In", 0.5, 0.0, 0.2628], ["In", 0.75, 0.25, 0.2628], ["In", 0.5, 0.5, 0.2628], ["In", 0.75, 0.75, 0.2628], ["P", 0.125, 0.375, 0.219], ["P", 0.375, 0.125, 0.219], ["P", 0.125, 0.875, 0.219], ["P", 0.375, 0.625, 0.219], ["P", 0.625, 0.375, 0.219], ["P", 0.875, 0.125, 0.219], ["P", 0.625, 0.875, 0.219], ["P", 0.875, 0.625, 0.219], ["In", 0.0, 0.25, 0.1752], ["In", 0.25, 0.0, 0.1752], ["In", 0.0, 0.75, 0.1752], ["In", 0.25, 0.5, 0.1752], ["In", 0.5, 0.25, 0.1752], ["In", 0.75, 0.0, 0.1752], ["In", 0.5, 0.75, 0.1752], ["In", 0.75, 0.5, 0.1752], ["P", 0.125, 0.125, 0.1314], ["P", 0.375, 0.375, 0.1314], ["P", 0.125, 0.625, 0.1314], ["P", 0.375, 0.875, 0.1314], ["P", 0.625, 0.125, 0.1314], ["P", 0.875, 0.375, 0.1314], ["P", 0.625, 0.625, 0.1314], ["P", 0.875, 0.875, 0.1314], ["In", 0.004, 0.9994, 0.088], ["In", 0.254, 0.2524, 0.0859], ["In", 0.0114, 0.4935, 0.086], ["In", 0.2406, 0.7613, 0.087], ["In", 0.4983, 0.0007, 0.0887], ["In", 0.7454, 0.2555, 0.0919], ["In", 0.495, 0.5024, 0.0873], ["In", 0.7537, 0.7468, 0.0898], ["P", 0.1405, 0.3758, 0.038], ["P", 0.3878, 0.1305, 0.0409], ["P", 0.1259, 0.8878, 0.04], ["P", 0.3671, 0.6319, 0.0479], ["P", 0.6213, 0.3676, 0.0457], ["P", 0.8751, 0.1368, 0.0518], ["P", 0.6232, 0.8688, 0.0483], ["P", 0.8864, 0.6339, 0.046], ["In", 0.0065, 0.236, 0.0038], ["In", 0.2731, 0.9978, 0.9975], ["In", 0.9865, 0.7608, 0.9943], ["In", 0.2574, 0.5272, 0.9939], ["In", 0.5368, 0.2221, 0.9956], ["In", 0.7509, 0.0039, 0.0157], ["In", 0.4911, 0.7514, 0.0052], ["In", 0.7726, 0.4813, 0.0151], ["O", 0.5306, 0.0116, 0.8348], ["Si", 0.4248, 0.9866, 0.8015], ["Al", 0.1777, 0.4066, 0.8077], ["O", 0.3164, 0.3799, 0.4729], ["Al", 0.3628, 0.7805, 0.6031], ["O", 0.8667, 0.7182, 0.9409], ["O", 0.3384, 0.0929, 0.806], ["Al", 0.7849, 0.6577, 0.7371], ["Si", 0.5984, 0.4886, 0.6415], ["O", 0.8474, 0.0295, 0.736], ["O", 0.5033, 0.8233, 0.6081], ["Si", 0.3098, 0.0023, 0.6354], ["Si", 0.2442, 0.3778, 0.6517], ["Si", 0.4983, 0.688, 0.4893], ["O", 0.6364, 0.1697, 0.4512], ["O", 0.7359, 0.8334, 0.4954], ["O", 0.4376, 0.5598, 0.492], ["O", 0.0616, 0.6639, 0.7345], ["O", 0.0091, 0.8989, 0.9273], ["Al", 0.3213, 0.4867, 0.7315], ["Si", 0.6938, 0.4423, 0.8242], ["O", 0.185, 0.0515, 0.8594], ["O", 0.8091, 0.5932, 0.6912], ["O", 0.077, 0.4703, 0.7772], ["O", 0.4697, 0.7636, 0.8866], ["O", 0.6272, 0.0217, 0.6105], ["Al", 0.8597, 0.095, 0.6893], ["Al", 0.129, 0.4362, 0.9077], ["Si", 0.0978, 0.1644, 0.6481], ["O", 0.9957, 0.1219, 0.6754], ["Si", 0.459, 0.3997, 0.9444], ["O", 0.2745, 0.0894, 0.534], ["O", 0.8382, 0.8619, 0.7911], ["O", 0.493, 0.2278, 0.5749], ["O", 0.3146, 0.6702, 0.5737], ["Al", 0.6282, 0.6712, 0.8438], ["O", 0.6841, 0.3896, 0.8672], ["Si", 0.8789, 0.4094, 0.9425], ["O", 0.8494, 0.435, 0.5588], ["Si", 0.3004, 0.7244, 0.6946], ["O", 0.0613, 0.0404, 0.5414], ["O", 0.012, 0.7673, 0.6681], ["O", 0.2345, 0.8438, 0.9193], ["Si", 0.2533, 0.1546, 0.8373], ["O", 0.6574, 0.1558, 0.8917], ["O", 0.6622, 0.3948, 0.6672], ["Si", 0.4136, 0.4228, 0.5023], ["O", 0.603, 0.2928, 0.7317], ["O", 0.6301, 0.9415, 0.911], ["Al", 0.5851, 0.2246, 0.4978], ["Al", 0.5304, 0.1355, 0.618], ["O", 0.397, 0.0755, 0.6067], ["O", 0.2158, 0.5346, 0.9322], ["O", 0.1991, 0.4925, 0.6316], ["O", 0.4076, 0.8928, 0.9788], ["Si", 0.4318, 0.3484, 0.588], ["O", 0.1809, 0.9019, 0.4988], ["O", 0.8638, 0.8123, 0.8647], ["O", 0.8186, 0.2989, 0.9255], ["Si", 0.6377, 0.3017, 0.7765], ["Si", 0.9898, 0.75, 0.6205], ["O", 0.9603, 0.8163, 0.5212], ["Al", 0.6512, 0.1001, 0.8392], ["O", 0.7715, 0.6631, 0.5459], ["Si", 0.7828, 0.878, 0.8347], ["O", 0.1336, 0.6815, 0.4738], ["O", 0.7556, 0.365, 0.7905], ["O", 0.698, 0.8656, 0.5709], ["O", 0.8891, 0.9206, 0.9895], ["O", 0.0124, 0.8773, 0.7389], ["O", 0.0525, 0.1774, 0.6029], ["O", 0.0616, 0.6616, 0.8135], ["O", 0.3869, 0.2772, 0.9432], ["O", 0.1435, 0.4865, 0.856], ["O", 0.3114, 0.4571, 0.7871], ["O", 0.6456, 0.6389, 0.8946], ["O", 0.6527, 0.8186, 0.8396], ["Si", 0.5683, 0.92, 0.5845], ["O", 0.4624, 0.533, 0.7429], ["Si", 0.1693, 0.0362, 0.5121], ["Al", 0.2199, 0.6213, 0.6092], ["Si", 0.7309, 0.8717, 0.6823], ["O", 0.8098, 0.8146, 0.7191], ["O", 0.8643, 0.0649, 0.5786], ["Al", 0.9144, 0.3718, 0.5191], ["Al", 0.3827, 0.8373, 0.9304], ["O", 0.4094, 0.7813, 0.4748], ["O", 0.4634, 0.9701, 0.7574], ["Si", 0.6944, 0.7665, 0.535], ["O", 0.9068, 0.3794, 0.9895], ["Al", 0.3855, 0.7339, 0.8416], ["O", 0.2741, 0.8972, 0.6083], ["Al", 0.6836, 0.3013, 0.9069], ["Si", 0.0176, 0.5937, 0.7726], ["O", 0.5357, 0.3672, 0.4904], ["O", 0.8284, 0.0418, 0.9289], ["O", 0.5626, 0.4074, 0.8025], ["Si", 0.7827, 0.6431, 0.6493], ["Al", 0.7349, 0.6475, 0.9366], ["O", 0.204, 0.8181, 0.7054], ["Al", 0.8086, 0.9507, 0.6038], ["O", 0.3297, 0.2043, 0.8749], ["Si", 0.8817, 0.9056, 0.7486], ["O", 0.4219, 0.4464, 0.9871], ["O", 0.5853, 0.3343, 0.9461], ["O", 0.5632, 0.7284, 0.5293], ["O", 0.9868, 0.4527, 0.9193], ["O", 0.708, 0.5584, 0.6192], ["Al", 0.0929, 0.7866, 0.5075], ["O", 0.0143, 0.4562, 0.498], ["O", 0.9202, 0.8538, 0.604], ["O", 0.8757, 0.0471, 0.4891], ["Al", 0.4546, 0.5094, 0.7935], ["Si", 0.2811, 0.2187, 0.9195], ["O", 0.7649, 0.0109, 0.842], ["Al", 0.2531, 0.9845, 0.8984], ["O", 0.3839, 0.9705, 0.6742], ["O", 0.2601, 0.6739, 0.8553], ["O", 0.1734, 0.3011, 0.9212], ["Al", 0.4156, 0.091, 0.5469], ["O", 0.8028, 0.9721, 0.6592], ["Si", 0.6485, 0.2688, 0.6858], ["Si", 0.6928, 0.0542, 0.9249], ["Si", 0.0725, 0.782, 0.7111], ["Al", 0.8721, 0.8991, 0.4929], ["Si", 0.983, 0.1251, 0.5672], ["Al", 0.9518, 0.7795, 0.9027], ["O", 0.306, 0.3918, 0.6944], ["O", 0.3063, 0.7017, 0.6473], ["O", 0.8312, 0.2979, 0.4815], ["Si", 0.1316, 0.6293, 0.852], ["Si", 0.9419, 0.9957, 0.9517], ["O", 0.0755, 0.6873, 0.8927], ["O", 0.095, 0.6978, 0.5979], ["O", 0.8995, 0.8704, 0.4425], ["O", 0.256, 0.0905, 0.9391], ["Al", 0.2033, 0.6911, 0.9309], ["O", 0.6219, 0.1921, 0.8025], ["O", 0.7796, 0.5086, 0.9513], ["O", 0.5438, 0.5853, 0.668], ["O", 0.1871, 0.2628, 0.8194], ["O", 0.6431, 0.6738, 0.7446], ["O", 0.3752, 0.6903, 0.9462], ["O", 0.4645, 0.1344, 0.4974], ["O", 0.6009, 0.6568, 0.4569], ["O", 0.3364, 0.3226, 0.6204], ["O", 0.5522, 0.205, 0.6613], ["O", 0.4651, 0.4947, 0.9109], ["O", 0.7662, 0.2052, 0.6875], ["Al", 0.5294, 0.6418, 0.7155], ["O", 0.5013, 0.9691, 0.5474], ["O", 0.6022, 0.6706, 0.9642], ["O", 0.6134, 0.9114, 0.6979], ["Al", 0.471, 0.9158, 0.7097], ["O", 0.1392, 0.1095, 0.4702], ["O", 0.7142, 0.5731, 0.822], ["Al", 0.5067, 0.636, 0.9213], ["O", 0.8918, 0.6395, 0.6182], ["O", 0.2676, 0.6144, 0.7187], ["O", 0.8828, 0.6043, 0.7702], ["O", 0.0208, 0.0985, 0.9666], ["Al", 0.8146, 0.5598, 0.5773], ["O", 0.9405, 0.2283, 0.5381], ["O", 0.3812, 0.405, 0.5482], ["O", 0.5248, 0.4359, 0.6062], ["O", 0.7272, 0.768, 0.6503], ["O", 0.1428, 0.2889, 0.6598], ["Al", 0.5315, 0.9065, 0.8735], ["O", 0.1395, 0.6876, 0.9784], ["O", 0.2016, 0.0757, 0.6491], ["O", 0.3833, 0.8664, 0.8212], ["O", 0.6525, 0.0973, 0.9702], ["O", 0.4298, 0.7629, 0.7105], ["O", 0.4844, 0.63, 0.8245], ["Al", 0.8186, 0.1682, 0.5119], ["O", 0.6864, 0.1825, 0.5309], ["O", 0.4035, 0.9588, 0.8988]]}, "structure_after_r2scan": {"lattice_angstrom": [[11.81, 0.0, 0.0], [0.0, 11.81, 0.0], [0.0, 0.0, 33.701]], "sites_fractional": [["In", 0.9925, 0.0048, 0.437], ["In", 0.241, 0.2309, 0.4434], ["In", 0.0463, 0.5301, 0.453], ["In", 0.2565, 0.7631, 0.4445], ["In", 0.5106, 0.0315, 0.4413], ["In", 0.7615, 0.2544, 0.4282], ["In", 0.5046, 0.5092, 0.4235], ["In", 0.7552, 0.7543, 0.4336], ["P", 0.1252, 0.3771, 0.4008], ["P", 0.3693, 0.1249, 0.3946], ["P", 0.1338, 0.8791, 0.3964], ["P", 0.3592, 0.6298, 0.391], ["P", 0.6325, 0.379, 0.3887], ["P", 0.8848, 0.1267, 0.3887], ["P", 0.6182, 0.8836, 0.3972], ["P", 0.8886, 0.6145, 0.4001], ["In", 0.0096, 0.2609, 0.3506], ["In", 0.2502, 0.9982, 0.3503], ["In", 0.0033, 0.7505, 0.3547], ["In", 0.2439, 0.4925, 0.3508], ["In", 0.4969, 0.2476, 0.3506], ["In", 0.7478, 0.9985, 0.3509], ["In", 0.4981, 0.7523, 0.3518], ["In", 0.763, 0.5099, 0.35], ["P", 0.125, 0.125, 0.3066], ["P", 0.375, 0.375, 0.3066], ["P", 0.125, 0.625, 0.3066], ["P", 0.375, 0.875, 0.3066], ["P", 0.625, 0.125, 0.3066], ["P", 0.875, 0.375, 0.3066], ["P", 0.625, 0.625, 0.3066], ["P", 0.875, 0.875, 0.3066], ["In", 0.0, 0.0, 0.2628], ["In", 0.25, 0.25, 0.2628], ["In", 0.0, 0.5, 0.2628], ["In", 0.25, 0.75, 0.2628], ["In", 0.5, 0.0, 0.2628], ["In", 0.75, 0.25, 0.2628], ["In", 0.5, 0.5, 0.2628], ["In", 0.75, 0.75, 0.2628], ["P", 0.125, 0.375, 0.219], ["P", 0.375, 0.125, 0.219], ["P", 0.125, 0.875, 0.219], ["P", 0.375, 0.625, 0.219], ["P", 0.625, 0.375, 0.219], ["P", 0.875, 0.125, 0.219], ["P", 0.625, 0.875, 0.219], ["P", 0.875, 0.625, 0.219], ["In", 0.0, 0.25, 0.1752], ["In", 0.25, 0.0, 0.1752], ["In", 0.0, 0.75, 0.1752], ["In", 0.25, 0.5, 0.1752], ["In", 0.5, 0.25, 0.1752], ["In", 0.75, 0.0, 0.1752], ["In", 0.5, 0.75, 0.1752], ["In", 0.75, 0.5, 0.1752], ["P", 0.125, 0.125, 0.1314], ["P", 0.375, 0.375, 0.1314], ["P", 0.125, 0.625, 0.1314], ["P", 0.375, 0.875, 0.1314], ["P", 0.625, 0.125, 0.1314], ["P", 0.875, 0.375, 0.1314], ["P", 0.625, 0.625, 0.1314], ["P", 0.875, 0.875, 0.1314], ["In", 0.0027, 0.9993, 0.0872], ["In", 0.2508, 0.2533, 0.0849], ["In", 0.0094, 0.4921, 0.0857], ["In", 0.2402, 0.7603, 0.0863], ["In", 0.4957, 0.0018, 0.0882], ["In", 0.7451, 0.2555, 0.0911], ["In", 0.4917, 0.5038, 0.087], ["In", 0.7508, 0.7484, 0.0898], ["P", 0.1283, 0.3674, 0.0357], ["P", 0.3806, 0.1254, 0.0387], ["P", 0.1184, 0.8821, 0.0381], ["P", 0.3565, 0.6232, 0.0455], ["P", 0.6169, 0.3656, 0.0446], ["P", 0.8672, 0.1303, 0.0495], ["P", 0.6146, 0.8637, 0.0471], ["P", 0.8801, 0.6304, 0.0455], ["In", 0.9931, 0.2262, 0.9988], ["In", 0.2657, 0.9899, 0.9954], ["In", 0.9739, 0.7559, 0.9931], ["In", 0.2409, 0.5174, 0.9913], ["In", 0.5309, 0.2202, 0.996], ["In", 0.7396, 0.999, 0.013], ["In", 0.4817, 0.7459, 0.0044], ["In", 0.769, 0.478, 0.0138], ["O", 0.5052, 0.9915, 0.8322], ["Si", 0.3997, 0.9647, 0.7992], ["Al", 0.1512, 0.3853, 0.8047], ["O", 0.3407, 0.3625, 0.4652], ["Al", 0.3236, 0.7857, 0.5955], ["O", 0.8418, 0.7051, 0.9391], ["O", 0.3122, 0.07, 0.8036], ["Al", 0.7573, 0.6417, 0.7365], ["Si", 0.5781, 0.4635, 0.6398], ["O", 0.8361, 0.0083, 0.7349], ["O", 0.4696, 0.8037, 0.5984], ["Si", 0.2947, 0.9951, 0.6353], ["Si", 0.2297, 0.3597, 0.6454], ["Si", 0.5019, 0.6709, 0.4852], ["O", 0.6329, 0.1548, 0.4493], ["O", 0.7569, 0.8008, 0.4973], ["O", 0.445, 0.5407, 0.489], ["O", 0.0496, 0.6373, 0.7327], ["O", 0.9857, 0.8852, 0.9227], ["Al", 0.2991, 0.4651, 0.7258], ["Si", 0.6683, 0.4227, 0.8208], ["O", 0.1577, 0.0324, 0.857], ["O", 0.7744, 0.5716, 0.6913], ["O", 0.0484, 0.4471, 0.7748], ["O", 0.4464, 0.7439, 0.8838], ["O", 0.6165, 0.9926, 0.6068], ["Al", 0.8482, 0.0748, 0.6887], ["Al", 0.0992, 0.4175, 0.9048], ["Si", 0.0857, 0.1513, 0.6479], ["O", 0.984, 0.1071, 0.6751], ["Si", 0.4305, 0.3832, 0.9409], ["O", 0.2687, 0.0802, 0.5333], ["O", 0.8137, 0.8395, 0.7891], ["O", 0.4827, 0.2049, 0.5718], ["O", 0.2457, 0.6945, 0.5612], ["Al", 0.6017, 0.6502, 0.8415], ["O", 0.6607, 0.3693, 0.8636], ["Si", 0.8529, 0.3961, 0.9394], ["O", 0.8491, 0.4074, 0.5606], ["Si", 0.2813, 0.7047, 0.6861], ["O", 0.0603, 0.0108, 0.5394], ["O", 0.9835, 0.7481, 0.6686], ["O", 0.2072, 0.8252, 0.9172], ["Si", 0.2262, 0.1337, 0.8343], ["O", 0.6339, 0.1378, 0.8887], ["O", 0.6458, 0.3698, 0.6642], ["Si", 0.4254, 0.403, 0.4999], ["O", 0.5834, 0.2691, 0.7285], ["O", 0.6017, 0.9261, 0.9087], ["Al", 0.5868, 0.2015, 0.4977], ["Al", 0.5228, 0.1104, 0.6147], ["O", 0.3894, 0.0527, 0.6056], ["O", 0.1862, 0.5144, 0.9298], ["O", 0.1997, 0.476, 0.6224], ["O", 0.3889, 0.8746, 0.975], ["Si", 0.4162, 0.3242, 0.584], ["O", 0.1992, 0.8786, 0.5007], ["O", 0.8381, 0.79, 0.8623], ["O", 0.7884, 0.2843, 0.9254], ["Si", 0.6147, 0.2798, 0.7737], ["Si", 0.9588, 0.7276, 0.6217], ["O", 0.9937, 0.7832, 0.5231], ["Al", 0.6267, 0.0795, 0.8369], ["O", 0.7667, 0.6322, 0.5472], ["Si", 0.7571, 0.8565, 0.8326], ["O", 0.1531, 0.6562, 0.479], ["O", 0.7311, 0.3461, 0.787], ["O", 0.6828, 0.8384, 0.5692], ["O", 0.8752, 0.9121, 0.9869], ["O", 0.9943, 0.8494, 0.7392], ["O", 0.0498, 0.1383, 0.6021], ["O", 0.0377, 0.6411, 0.811], ["O", 0.35, 0.2696, 0.9392], ["O", 0.1192, 0.4665, 0.8529], ["O", 0.2831, 0.437, 0.7819], ["O", 0.6218, 0.6173, 0.8919], ["O", 0.6272, 0.7974, 0.8368], ["Si", 0.5526, 0.8947, 0.5788], ["O", 0.4364, 0.5147, 0.7402], ["Si", 0.1714, 0.0131, 0.5111], ["Al", 0.1924, 0.6099, 0.6041], ["Si", 0.7113, 0.8541, 0.6809], ["O", 0.7893, 0.7959, 0.7172], ["O", 0.8578, 0.0363, 0.5755], ["Al", 0.9115, 0.3431, 0.5203], ["Al", 0.3555, 0.8169, 0.9277], ["O", 0.4117, 0.7647, 0.4729], ["O", 0.4389, 0.948, 0.755], ["Si", 0.6965, 0.7384, 0.5345], ["O", 0.8944, 0.3715, 0.9854], ["Al", 0.361, 0.7126, 0.8395], ["O", 0.2398, 0.9002, 0.6068], ["Al", 0.6572, 0.2834, 0.904], ["Si", 0.9946, 0.5724, 0.7705], ["O", 0.5486, 0.3458, 0.4967], ["O", 0.8024, 0.0208, 0.9249], ["O", 0.5368, 0.3851, 0.7986], ["Si", 0.7525, 0.6218, 0.6492], ["Al", 0.7107, 0.6343, 0.9339], ["O", 0.1828, 0.7929, 0.6999], ["Al", 0.7848, 0.9334, 0.6024], ["O", 0.3006, 0.188, 0.8714], ["Si", 0.8636, 0.8828, 0.7477], ["O", 0.403, 0.4335, 0.984], ["O", 0.5553, 0.3142, 0.9418], ["O", 0.5659, 0.7065, 0.5256], ["O", 0.955, 0.436, 0.9122], ["O", 0.6852, 0.5351, 0.6176], ["Al", 0.136, 0.7492, 0.5223], ["O", 0.0111, 0.4233, 0.4964], ["O", 0.8907, 0.8288, 0.6031], ["O", 0.8789, 0.0139, 0.4903], ["Al", 0.4267, 0.4874, 0.7906], ["Si", 0.2503, 0.2032, 0.916], ["O", 0.7395, 0.9895, 0.8391], ["Al", 0.2245, 0.9655, 0.8964], ["O", 0.365, 0.944, 0.6718], ["O", 0.2348, 0.6543, 0.8527], ["O", 0.1376, 0.2795, 0.917], ["Al", 0.4109, 0.0777, 0.5427], ["O", 0.7856, 0.9539, 0.6583], ["Si", 0.6355, 0.245, 0.6838], ["Si", 0.6672, 0.0374, 0.9226], ["Si", 0.0531, 0.7568, 0.71], ["Al", 0.8983, 0.8621, 0.4965], ["Si", 0.9803, 0.0925, 0.5658], ["Al", 0.9271, 0.7622, 0.9007], ["O", 0.2908, 0.3688, 0.6884], ["O", 0.2855, 0.6921, 0.6372], ["O", 0.8233, 0.2689, 0.4844], ["Si", 0.1066, 0.6092, 0.8498], ["Si", 0.92, 0.9836, 0.9471], ["O", 0.0501, 0.6682, 0.89], ["O", 0.0617, 0.6706, 0.5998], ["O", 0.9132, 0.8434, 0.4444], ["O", 0.2324, 0.0745, 0.9362], ["Al", 0.179, 0.6716, 0.9281], ["O", 0.6007, 0.1694, 0.7991], ["O", 0.7559, 0.4961, 0.9495], ["O", 0.5219, 0.5595, 0.6663], ["O", 0.1618, 0.2411, 0.8148], ["O", 0.6154, 0.6615, 0.7425], ["O", 0.3452, 0.6693, 0.9419], ["O", 0.4584, 0.1213, 0.4938], ["O", 0.5999, 0.6448, 0.4514], ["O", 0.3167, 0.2942, 0.6146], ["O", 0.5445, 0.177, 0.6582], ["O", 0.4393, 0.4777, 0.9072], ["O", 0.7553, 0.1858, 0.6864], ["Al", 0.506, 0.6212, 0.7129], ["O", 0.4932, 0.9544, 0.5422], ["O", 0.5774, 0.6615, 0.9605], ["O", 0.5935, 0.8963, 0.6957], ["Al", 0.4516, 0.893, 0.7078], ["O", 0.1414, 0.0849, 0.4691], ["O", 0.686, 0.5539, 0.8176], ["Al", 0.4812, 0.6178, 0.9192], ["O", 0.8666, 0.6153, 0.6208], ["O", 0.2499, 0.5868, 0.705], ["O", 0.8609, 0.5892, 0.7671], ["O", 0.9943, 0.0915, 0.9598], ["Al", 0.8035, 0.5287, 0.5794], ["O", 0.9402, 0.1991, 0.538], ["O", 0.3715, 0.385, 0.5438], ["O", 0.5046, 0.4119, 0.6044], ["O", 0.701, 0.7489, 0.6493], ["O", 0.1168, 0.2843, 0.6529], ["Al", 0.5043, 0.8879, 0.8714], ["O", 0.1188, 0.672, 0.9761], ["O", 0.2015, 0.0798, 0.6537], ["O", 0.3595, 0.8434, 0.8178], ["O", 0.6328, 0.0842, 0.9677], ["O", 0.4081, 0.7408, 0.7044], ["O", 0.4578, 0.6073, 0.8217], ["Al", 0.8164, 0.1341, 0.5131], ["O", 0.681, 0.1418, 0.5301], ["O", 0.3744, 0.9376, 0.8951]]}, "definitions": "The barrier for holes is the channel's valence edge less the insulator's, and that for electrons is the insulator's conduction edge less the channel's. By our own rule, the glass's valence edge passes over one filled level for every 20 anions, which in oxides usually puts it 0.2 to 0.7 eV under the highest, and with nitrogen can put it further. Its conduction edge passes over up to as many empty levels that are spread over fewer than ten atoms.", "run_times": ["r²SCAN and HSE06 on the channel's crystal in our DFT code (8 atoms): 28 s on 16 vCPUs (AMD EPYC).", "melt, quench and vibrations of the glass with PET-MAD, 6 runs (121 atoms): 1,973 to 2,787 s each on 4 vCPUs (AMD EPYC).", "r²SCAN relaxation of the glass in our DFT code, 6 runs (121 atoms): 88 to 274 s each on 16 vCPUs (AMD EPYC).", "levels of the glass in our DFT code, once with HSE06 and twice with dielectric-dependent PBE0, 6 runs (121 atoms): 221 to 248 s each on 16 vCPUs (AMD EPYC).", "melt and quench of the insulator on the channel with PET-MAD, 10 runs (265 atoms): 907 to 1,501 s each on 16 vCPUs (AMD EPYC, Intel Xeon).", "r²SCAN relaxation of the stack in our DFT code, 10 runs (265 atoms): 253 to 641 s each on 16 vCPUs (Intel Xeon)."]}